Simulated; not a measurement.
{"material": "amorphous SiO₂/largely crystalline HfO₂ with an oxide layer of 75% Tc and 25% Ge", "family": "dipole layers between amorphous silica and largely crystalline hafnia", "design": {"dopant": "Ge", "codopant": "Tc", "share": 75}, "added_cations_1e14_per_cm2": {"Ge": 1.81, "Tc": 5.44}, "method": "Learned potentials made this structure. NEP89 quenched the two films, and PET-MAD relaxed them, and then, with every mass set to 25 u, melted the middle of the stack at 5000 K, held it at 3200 K for 4.5 ps, cooled it to 1400 K in 9 ps and then to 100 K, and relaxed it. r²SCAN at 500 eV (PAW, Γ point, dipole correction) then relaxed it for up to 12 steps, towards 0.12 eV/Å. Atoms tagged 0 stayed where the potentials put them, and those tagged 2 moved as one body. The undoped stacks' and crystalline oxides' values were calculated beforehand in the DFT code, with the same PAW files. A threshold shift is the vacuum step of a blank, which is the same stack with a layer of HfO₂, less this stack's. In trials with Tc alone, no chain of bonds joined the silica to the hafnia in 8 of 11 cells. The shift of such a cell is that of two separate faces with the oxide between them, and not of a bonded gate stack.", "check_against_measurements": "This method missed its check: for six elements, differences between mean shifts were 0.32 V off, where 0.25 was allowed and predicting no change gives 0.44. That supports a large change's direction, and not its size. The other quantities are unchecked. No measured shift was compared for Ge. No measured shift was compared for Tc.", "limits": "There is no silicon channel, gate metal or fixed charge, and the layer was put at the interface by hand. The potentials have no explicit long-range electrostatics. PET-MAD's energies favour large dipoles more than r²SCAN's do, so it probably exaggerates differences between layers. The slab's free faces can set its gap. The melt's height is fixed by an assumed volume for each oxide, which the added thickness mostly repeats.", "note": "This is one small glass. Its step scatters from glass to glass by 0.6 to 1.2 V, depending on the layer, so only the mean of many is a prediction. A state's shares are as the DFT code divides it among the atoms, and another division would give other shares.", "zero_of_the_shifts": "The blank only adds HfO₂ to HfO₂, which should shift nothing, yet its vacuum step lies 0.26 ± 0.05 V from that of the stack with no layer, for an unknown cause. So the zero of these shifts is unsure by about that much, and those from the blank were mostly more negative than the measured ones.", "r2SCAN": {"vacuum_step_hafnia_less_silica_eV": -1.295, "slab_gap_eV": 0.999, "highest_filled_state_shares": {"Si": 0.0, "O": 0.95, "Hf": 0.04, "Tc": 0.01, "Ge": 0.0}, "lowest_empty_state_shares": {"Si": 0.0, "O": 0.49, "Hf": 0.0, "Tc": 0.51, "Ge": 0.0}, "threshold_shift_V": -0.622, "largest_force_left_eV_per_angstrom": 1.615, "dopants": {"Ge": {"effective_coordination_number": 3.91, "oxygen_bond_angstrom": 1.743, "share_of_its_oxygens_on_Si": 0.25, "share_of_its_oxygens_on_Hf": 0.62}, "Tc": {"effective_coordination_number": 4.01, "oxygen_bond_angstrom": 1.731, "share_of_its_oxygens_on_Si": 0.0, "share_of_its_oxygens_on_Hf": 0.4}}, "Si_O_Si_bridges": 47, "oxygens_on_one_Si": 2, "O_O_bonds": 0}, "structure_from_the_learned_potentials": {"cell_angstrom": [10.5, 10.5, 31.0], "elements": "Si Si O O Si O Si O O O O O Si O O O Si O O O O Si O O Si O O O O O Si O O O O O O Si O O Si O O O Si O O O O O O Si O Si O O O Si O Si Si O Si Si Si Si Si O Si O Si O O O O Hf O Hf O O Hf O O Hf Hf Hf O Hf Hf O Hf O O O O O O O O Hf Hf O O O Hf Hf O Hf O O O O O Hf O O Hf Hf O O O Hf O O O O O Hf O O O Hf Hf O O O O Hf Hf Hf O O O O O Tc Tc O O O O Tc O O O O Tc O O Ge O Tc O Ge O O O O O O Tc O O O O O O", "tags": "111011001010100101001111001110011000111011100111001000000111101000000110222122221111121121111222212122212212221121122211112111211122212211212121111111111111111111111111111111111", "positions_angstrom": [[9.686, 7.47, 11.399], [9.811, 4.631, 11.067], [9.478, 7.626, 9.789], [8.092, 8.083, 7.515], [0.2, 2.83, 8.874], [8.261, 7.722, 12.142], [3.524, 4.917, 7.54], [3.116, 3.634, 6.596], [1.938, 9.454, 10.267], [4.098, 6.416, 5.048], [4.14, 3.133, 11.106], [0.769, 2.7, 5.619], [1.776, 8.885, 11.798], [2.774, 8.664, 6.018], [2.64, 6.227, 7.181], [7.694, 1.428, 9.43], [5.498, 5.743, 5.68], [0.108, 4.264, 9.678], [1.29, 6.825, 5.092], [4.812, 10.078, 5.612], [4.221, 8.309, 9.911], [4.438, 4.52, 10.309], [10.358, 6.022, 11.678], [3.903, 0.425, 10.572], [6.309, 0.128, 5.806], [5.06, 5.32, 7.187], [5.508, 8.027, 12.159], [4.325, 5.827, 11.222], [3.376, 4.598, 9.098], [6.863, 2.955, 7.25], [2.055, 2.389, 6.575], [5.184, 1.994, 9.022], [2.785, 7.64, 11.984], [10.346, 6.828, 7.434], [1.585, 2.335, 8.133], [8.13, 5.674, 8.528], [0.604, 1.296, 12.789], [7.437, 0.715, 10.882], [6.112, 1.431, 11.488], [6.619, 6.899, 5.624], [10.075, 1.836, 11.689], [10.479, 1.752, 10.092], [6.727, 7.0, 10.187], [3.594, 10.123, 8.047], [2.75, 7.057, 5.787], [8.206, 4.834, 10.923], [5.955, 4.511, 9.723], [7.141, 9.626, 10.733], [6.418, 1.572, 5.047], [9.166, 7.465, 5.192], [8.697, 0.994, 11.835], [3.431, 10.082, 6.441], [10.021, 4.987, 5.682], [7.791, 7.989, 5.907], [2.642, 0.963, 6.077], [6.151, 4.342, 5.073], [6.517, 0.387, 7.391], [4.231, 7.432, 11.312], [0.204, 8.569, 11.958], [3.417, 9.706, 9.612], [4.804, 1.747, 10.587], [9.66, 3.036, 7.602], [7.213, 5.491, 9.84], [9.029, 7.041, 8.354], [10.364, 6.546, 5.822], [6.956, 3.012, 5.616], [6.589, 1.735, 8.277], [8.534, 3.008, 5.22], [9.867, 3.431, 6.028], [9.965, 3.402, 12.08], [6.912, 8.139, 11.338], [7.341, 9.453, 5.354], [5.985, 7.396, 25.947], [8.378, 9.145, 23.94], [3.178, 0.395, 25.894], [5.416, 3.888, 20.665], [5.656, 2.146, 24.136], [9.795, 0.392, 24.425], [5.985, 0.396, 25.947], [3.128, 9.147, 23.937], [10.155, 9.361, 16.913], [8.925, 5.7, 20.202], [9.65, 2.26, 20.568], [2.804, 2.131, 21.802], [0.438, 3.816, 20.435], [7.129, 9.145, 25.524], [4.335, 7.411, 22.294], [0.997, 7.652, 19.693], [4.543, 7.396, 24.42], [1.866, 7.536, 21.776], [0.314, 0.37, 20.2], [1.568, 2.187, 20.124], [6.53, 4.785, 19.074], [5.656, 5.645, 24.135], [3.127, 2.147, 23.938], [0.736, 0.392, 25.95], [3.127, 5.649, 23.938], [9.561, 4.236, 22.214], [8.426, 3.897, 25.899], [8.413, 9.047, 21.647], [1.881, 5.643, 25.525], [5.985, 3.897, 25.949], [0.406, 9.144, 24.137], [8.612, 0.151, 19.962], [7.13, 5.645, 25.525], [1.881, 2.144, 25.525], [1.382, 8.296, 15.837], [7.13, 2.145, 25.525], [0.735, 3.894, 25.953], [3.176, 3.896, 25.893], [9.478, 7.18, 22.344], [6.94, 4.702, 21.858], [8.377, 2.147, 23.941], [5.499, 7.469, 20.575], [1.39, 5.672, 20.206], [3.177, 7.396, 25.896], [9.793, 7.393, 24.425], [4.544, 3.897, 24.421], [4.225, 0.51, 22.273], [0.258, 0.166, 18.19], [1.959, 9.427, 19.938], [2.819, 5.75, 21.808], [0.405, 5.644, 24.138], [0.038, 4.019, 18.421], [9.558, 0.248, 22.313], [10.105, 8.815, 20.581], [0.405, 2.144, 24.14], [5.481, 0.625, 20.575], [4.304, 3.883, 22.323], [7.112, 7.217, 21.871], [0.737, 7.394, 25.95], [1.882, 9.142, 25.524], [9.793, 3.893, 24.426], [10.472, 7.765, 18.023], [8.426, 7.396, 25.9], [8.427, 0.394, 25.898], [3.78, 6.808, 15.622], [2.923, 9.272, 21.769], [4.545, 0.397, 24.422], [8.25, 1.733, 21.82], [5.656, 9.146, 24.134], [6.709, 2.339, 20.718], [8.377, 5.648, 23.94], [4.233, 2.254, 20.282], [9.202, 4.8, 16.045], [8.401, 5.742, 21.808], [3.565, 1.144, 16.11], [4.36, 5.698, 20.407], [7.231, 8.517, 19.912], [10.108, 10.006, 14.919], [0.628, 2.84, 15.897], [5.654, 5.574, 17.746], [1.692, 0.418, 21.946], [2.666, 7.4, 18.174], [5.355, 0.708, 15.749], [3.651, 2.677, 15.464], [2.914, 7.916, 16.536], [5.433, 7.198, 18.386], [4.576, 9.216, 20.464], [0.909, 0.105, 14.02], [8.206, 9.34, 17.26], [0.184, 4.285, 16.663], [2.049, 0.557, 15.379], [7.57, 9.846, 18.763], [3.339, 1.356, 17.741], [2.141, 9.768, 13.103], [4.154, 4.848, 17.535], [6.945, 0.08, 21.905], [1.374, 5.454, 16.355], [6.122, 0.294, 18.694], [6.692, 2.012, 15.909], [6.166, 3.087, 17.104], [8.2, 1.405, 16.335], [6.82, 2.816, 14.448], [3.777, 9.409, 16.503], [1.785, 3.925, 22.015], [6.489, 5.683, 16.305]]}, "structure_after_r2SCAN": {"cell_angstrom": [10.5, 10.5, 31.0], "elements": "Si Si O O Si O Si O O O O O Si O O O Si O O O O Si O O Si O O O O O Si O O O O O O Si O O Si O O O Si O O O O O O Si O Si O O O Si O Si Si O Si Si Si Si Si O Si O Si O O O O Hf O Hf O O Hf O O Hf Hf Hf O Hf Hf O Hf O O O O O O O O Hf Hf O O O Hf Hf O Hf O O O O O Hf O O Hf Hf O O O Hf O O O O O Hf O O O Hf Hf O O O O Hf Hf Hf O O O O O Tc Tc O O O O Tc O O O O Tc O O Ge O Tc O Ge O O O O O O Tc O O O O O O", "tags": "111011001010100101001111001110011000111011100111001000000111101000000110222122221111121121111222212122212212221121122211112111211122212211212121111111111111111111111111111111111", "positions_angstrom": [[9.715, 7.474, 11.41], [9.831, 4.625, 11.06], [9.493, 7.614, 9.795], [8.092, 8.083, 7.515], [0.204, 2.859, 8.836], [8.285, 7.719, 12.148], [3.524, 4.917, 7.54], [3.116, 3.634, 6.596], [1.956, 9.475, 10.286], [4.098, 6.416, 5.048], [4.157, 3.132, 11.129], [0.769, 2.7, 5.619], [1.796, 8.926, 11.829], [2.774, 8.664, 6.018], [2.64, 6.227, 7.181], [7.682, 1.411, 9.431], [5.498, 5.743, 5.68], [0.15, 4.272, 9.679], [1.29, 6.825, 5.092], [4.812, 10.078, 5.612], [4.226, 8.304, 9.913], [4.44, 4.522, 10.322], [10.367, 6.011, 11.691], [3.95, 0.413, 10.577], [6.309, 0.128, 5.806], [5.06, 5.32, 7.187], [5.52, 8.011, 12.164], [4.302, 5.831, 11.23], [3.389, 4.592, 9.099], [6.863, 2.955, 7.25], [2.055, 2.389, 6.575], [5.192, 2.008, 9.033], [2.799, 7.673, 12.013], [10.346, 6.828, 7.434], [1.585, 2.335, 8.133], [8.13, 5.674, 8.528], [0.882, 1.282, 12.286], [7.453, 0.703, 10.886], [6.144, 1.45, 11.505], [6.619, 6.899, 5.624], [10.095, 1.825, 11.537], [10.357, 1.741, 9.939], [6.744, 6.995, 10.201], [3.594, 10.123, 8.047], [2.75, 7.057, 5.787], [8.231, 4.819, 10.902], [5.956, 4.514, 9.745], [7.139, 9.62, 10.755], [6.418, 1.572, 5.047], [9.166, 7.465, 5.192], [8.742, 0.976, 11.811], [3.431, 10.082, 6.441], [10.021, 4.987, 5.682], [7.791, 7.989, 5.907], [2.642, 0.963, 6.077], [6.151, 4.342, 5.073], [6.517, 0.387, 7.391], [4.231, 7.44, 11.323], [0.233, 8.569, 11.981], [3.43, 9.707, 9.617], [4.828, 1.75, 10.597], [9.66, 3.036, 7.602], [7.222, 5.487, 9.844], [9.029, 7.041, 8.354], [10.364, 6.546, 5.822], [6.956, 3.012, 5.616], [6.589, 1.735, 8.277], [8.534, 3.008, 5.22], [9.867, 3.431, 6.028], [9.963, 3.361, 12.041], [6.928, 8.128, 11.356], [7.341, 9.453, 5.354], [6.158, 8.598, 25.734], [8.55, 10.347, 23.727], [3.35, 1.598, 25.681], [5.547, 5.07, 20.379], [5.828, 3.348, 23.923], [9.967, 1.594, 24.212], [6.157, 1.598, 25.734], [3.3, 10.349, 23.724], [10.388, 10.516, 16.797], [9.194, 6.902, 19.982], [9.85, 3.554, 20.379], [2.982, 3.336, 21.598], [0.694, 5.018, 20.116], [7.301, 10.347, 25.311], [4.538, 8.587, 22.081], [1.207, 8.85, 19.514], [4.716, 8.598, 24.207], [2.073, 8.726, 21.562], [0.518, 1.584, 20.007], [1.78, 3.382, 19.879], [6.605, 5.681, 18.623], [5.828, 6.847, 23.922], [3.3, 3.349, 23.725], [0.908, 1.595, 25.737], [3.3, 6.851, 23.725], [9.704, 5.467, 22.02], [8.598, 5.099, 25.686], [8.611, 10.27, 21.438], [2.053, 6.845, 25.312], [6.157, 5.099, 25.736], [0.578, 10.346, 23.924], [8.818, 1.447, 19.792], [7.302, 6.847, 25.312], [2.053, 3.346, 25.312], [1.902, 9.836, 15.929], [7.302, 3.347, 25.312], [0.908, 5.096, 25.74], [3.348, 5.098, 25.68], [9.693, 8.369, 22.098], [7.099, 6.059, 21.451], [8.549, 3.349, 23.728], [5.717, 8.684, 20.391], [1.633, 6.861, 19.956], [3.349, 8.598, 25.683], [9.965, 8.596, 24.212], [4.716, 5.099, 24.208], [4.402, 1.722, 22.069], [0.468, 1.386, 18.01], [2.131, 10.663, 19.771], [3.036, 6.939, 21.579], [0.577, 6.846, 23.925], [0.451, 5.08, 18.011], [9.758, 1.461, 22.107], [10.278, 10.031, 20.349], [0.577, 3.346, 23.927], [5.666, 1.828, 20.394], [4.476, 5.095, 22.083], [7.361, 8.462, 21.658], [0.909, 8.596, 25.737], [2.054, 10.344, 25.311], [9.965, 5.095, 24.213], [10.714, 8.889, 17.827], [8.598, 8.598, 25.687], [8.599, 1.596, 25.685], [4.492, 8.781, 15.756], [3.108, 10.487, 21.565], [4.717, 1.599, 24.209], [8.451, 2.924, 21.598], [5.828, 10.349, 23.921], [6.852, 3.584, 20.64], [8.549, 6.85, 23.727], [4.395, 3.437, 20.048], [9.684, 5.267, 15.52], [8.629, 6.935, 21.594], [3.554, 3.01, 15.265], [4.572, 6.907, 20.161], [7.417, 9.811, 19.715], [10.418, 11.005, 14.811], [1.404, 3.607, 15.689], [6.034, 6.82, 17.374], [1.875, 1.642, 21.767], [3.02, 8.706, 18.214], [5.235, 2.293, 14.866], [3.59, 4.39, 14.329], [3.415, 9.609, 16.762], [5.815, 8.334, 18.248], [4.772, 10.416, 20.27], [1.291, 0.581, 13.825], [8.426, 10.698, 17.072], [0.667, 5.072, 16.244], [2.618, 1.619, 14.538], [7.771, 11.158, 18.575], [3.626, 3.391, 16.887], [2.228, 9.805, 13.127], [4.581, 6.215, 16.771], [7.145, 1.282, 21.706], [1.617, 6.389, 15.819], [6.328, 1.597, 18.522], [6.82, 3.325, 14.81], [6.782, 4.264, 16.203], [8.221, 2.442, 14.791], [6.744, 4.334, 13.472], [4.036, 11.151, 17.075], [1.938, 5.125, 21.768], [7.148, 7.044, 16.143]]}, "run_times": ["melt and quench of 2 cells with the learned potential PET-MAD, 64 runs (177 atoms): 2,318 to 9,558 s each on 4 vCPUs (AMD EPYC, Intel Xeon).", "r²SCAN relaxation, 124 runs (177 atoms): 171 to 2,116 s each on 16 vCPUs (AMD EPYC, Intel Xeon).", "HSE06 single point, 3 runs (177 atoms): 938 to 993 s each on 16 vCPUs (AMD EPYC)."]}